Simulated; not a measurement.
{"material": "amorphous Nb₂Ti₂O₉ on InGaAs₂", "family": "amorphous insulators on silicon, germanium and other cubic channels", "design": {"channel": "InGaAs2", "host": "Ti", "guest": "Nb", "share": 0.5, "nitrogen": 0}, "what": "one periodic stack of amorphous Nb₂Ti₂O₉ and InGaAs₂(001), with two interfaces", "formula": "Ga24In24Nb22Ti22As40O111", "method": "A stack is periodic, with two abrupt interfaces on InGaAs₂(001), and has no native oxide, interlayer, hydrogen or fixed charge. Both of the channel's faces end in Ga and In. The insulator has just enough extra anions to take the electrons of the faces' cut bonds. The channel is an unstrained, ordered cell of eight atoms, and not a random alloy. The insulator was melted and quenched between the faces by the learned potential PET-MAD, with every mass set to 25 u, under restraints that keep the channel whole, its back bonds free of anions, the anions apart and the film unpolarised. Then r²SCAN relaxed it for up to about eight steps at one k-point, with the channel's inner planes held, and lined up the two sides by the potentials at their atoms. The insulator's edges are medians over 6 cells of the glass alone, which PET-MAD quenched and r²SCAN relaxed. They are from PBE0 with 1/ε∞ of exact exchange, in one snapshot of PET-MAD's zero-point and 300 K vibrations. The channel's edges are HSE06's at r²SCAN's lattice, with the valence edge raised as spin–orbit coupling raises r²SCAN's. The code is our DFT code, but for the channel's lattice and spin–orbit shift and the glass's ε∞, which are VASP's.", "check_against_measurements": {"summary": "This method failed its check, against internal photoemission from one group on 12 channels and photoemission from seven groups on silicon. Between channels, a change in the insulator's conduction edge over the channel's valence edge was 0.68 eV off (root mean square), where 0.5 was allowed and predicting no change gives 0.70. A change of insulator was 0.69 eV off for electrons, against 0.64, and 0.87 for holes, against 0.92. Without silica, both were about twice as far off as predicting no change. Against internal photoemission, the conduction edges of insulators other than silica lay 0.5 eV too low on silicon, on average, and 0.5 eV too high on germanium. Barriers for holes were 0.7 eV too high on average, and Al₂O₃'s and HfO₂'s on silicon 0.9 to 2.3 eV too high. Nine of the alloy channels weren't compared, SiGe among them. The channel's gap, which the barrier for electrons subtracts, is unchecked, as are the density, the permittivity and the bonds.", "properties": {}}, "caveats": ["The potential feels no long-range field, and it sets where the ions near the interface end up, and so the interface's dipole. Melting eight pairs again in r²SCAN moved their mean barriers by up to 0.7 eV, and the standard errors leave that out.", "A stack has a gap if r²SCAN gives it over 0.3 eV at its one k-point. The others are averaged in, and the mean is unsound if they are the majority.", "By our own rule, a cell is partly crystallised if its cations' strongest Bragg peak is over half a perfect crystal's. Glassy ones have 0.15 to 0.4 of it, and some lie between.", "The hybrid's gaps of these glasses can miss those of real films by about 2 eV either way. Silica's is 9.9 eV against a measured 8.9 (Afanas'ev and Stesmans, 2000)."], "this_stack": {"electron_barrier_ev": 1.592, "hole_barrier_ev": 3.049, "r2scan_gap_at_one_k_point_ev": 1.454}, "mean_of_all_stacks": {"electron_barrier_ev": 1.49, "hole_barrier_ev": 3.151, "percent_with_a_gap": 100.0}, "partly_crystallised": false, "strongest_bragg_peak_of_the_cations": 0.241, "mean_atom_of_the_channel_faces": {"bonds_to_insulator_anions": 2.375, "bonds_to_insulator_cations": 0.25, "bonds_along_the_face": 0.0, "share_with_under_four_bonds": 0.0}, "largest_force_left_ev_angstrom": 0.099, "quench_ps": 13.8, "structure_from_learned_potential": {"lattice_angstrom": [[11.782, 0.0, 0.0], [0.0, 11.782, 0.0], [0.0, 0.0, 35.648]], "sites_fractional": [["Ga", 0.9729, 0.9832, 0.408], ["In", 0.2801, 0.2846, 0.427], ["Ga", 0.0038, 0.5274, 0.4132], ["In", 0.2912, 0.7835, 0.4204], ["Ga", 0.4806, 0.0115, 0.408], ["In", 0.7117, 0.2278, 0.4262], ["Ga", 0.4839, 0.4914, 0.3954], ["In", 0.7537, 0.7469, 0.4088], ["As", 0.1147, 0.373, 0.38], ["As", 0.3715, 0.1456, 0.3716], ["As", 0.1194, 0.8697, 0.3746], ["As", 0.367, 0.6369, 0.3679], ["As", 0.6218, 0.3602, 0.3698], ["As", 0.8629, 0.1279, 0.3738], ["As", 0.6037, 0.8714, 0.3726], ["As", 0.8854, 0.6262, 0.3671], ["Ga", 0.9952, 0.2485, 0.3342], ["In", 0.246, 0.0015, 0.3321], ["Ga", 0.0059, 0.7552, 0.3299], ["In", 0.2366, 0.4912, 0.3313], ["Ga", 0.4982, 0.2469, 0.3291], ["In", 0.7446, 0.9961, 0.3309], ["Ga", 0.4975, 0.7483, 0.329], ["In", 0.7491, 0.4953, 0.3294], ["As", 0.1151, 0.125, 0.2892], ["As", 0.385, 0.375, 0.2892], ["As", 0.1151, 0.625, 0.2892], ["As", 0.385, 0.875, 0.2892], ["As", 0.6151, 0.125, 0.2892], ["As", 0.885, 0.375, 0.2892], ["As", 0.6151, 0.625, 0.2892], ["As", 0.885, 0.875, 0.2892], ["Ga", 0.0, 0.0, 0.2479], ["In", 0.25, 0.25, 0.2479], ["Ga", 0.0, 0.5, 0.2479], ["In", 0.25, 0.75, 0.2479], ["Ga", 0.5, 0.0, 0.2479], ["In", 0.75, 0.25, 0.2479], ["Ga", 0.5, 0.5, 0.2479], ["In", 0.75, 0.75, 0.2479], ["As", 0.1151, 0.375, 0.2066], ["As", 0.385, 0.125, 0.2066], ["As", 0.1151, 0.875, 0.2066], ["As", 0.385, 0.625, 0.2066], ["As", 0.6151, 0.375, 0.2066], ["As", 0.885, 0.125, 0.2066], ["As", 0.6151, 0.875, 0.2066], ["As", 0.885, 0.625, 0.2066], ["Ga", 0.0, 0.25, 0.1652], ["In", 0.25, 0.0, 0.1652], ["Ga", 0.0, 0.75, 0.1652], ["In", 0.25, 0.5, 0.1652], ["Ga", 0.5, 0.25, 0.1652], ["In", 0.75, 0.0, 0.1652], ["Ga", 0.5, 0.75, 0.1652], ["In", 0.75, 0.5, 0.1652], ["As", 0.1151, 0.125, 0.1239], ["As", 0.385, 0.375, 0.1239], ["As", 0.1151, 0.625, 0.1239], ["As", 0.385, 0.875, 0.1239], ["As", 0.6151, 0.125, 0.1239], ["As", 0.885, 0.375, 0.1239], ["As", 0.6151, 0.625, 0.1239], ["As", 0.885, 0.875, 0.1239], ["Ga", 0.0054, 0.0002, 0.0814], ["In", 0.2388, 0.2603, 0.0815], ["Ga", 0.9955, 0.5048, 0.0806], ["In", 0.2494, 0.7521, 0.0806], ["Ga", 0.4991, 0.9999, 0.0837], ["In", 0.7513, 0.2503, 0.0834], ["Ga", 0.4997, 0.4994, 0.0843], ["In", 0.7537, 0.743, 0.0831], ["As", 0.1171, 0.3894, 0.0345], ["As", 0.3784, 0.1279, 0.046], ["As", 0.1193, 0.8814, 0.0344], ["As", 0.4031, 0.6331, 0.0426], ["As", 0.6211, 0.3833, 0.0429], ["As", 0.8955, 0.137, 0.0418], ["As", 0.6218, 0.8769, 0.0449], ["As", 0.8929, 0.6369, 0.0402], ["Ga", 0.9704, 0.2845, 0.996], ["In", 0.2609, 0.0144, 0.9959], ["Ga", 0.0106, 0.787, 0.9825], ["In", 0.2834, 0.5101, 0.9983], ["Ga", 0.5249, 0.228, 0.0113], ["In", 0.7665, 0.0001, 0.0054], ["Ga", 0.539, 0.7437, 0.9993], ["In", 0.7478, 0.5196, 0.0004], ["O", 0.4531, 0.8499, 0.5898], ["O", 0.0334, 0.436, 0.5819], ["O", 0.6578, 0.7027, 0.6591], ["O", 0.406, 0.6771, 0.6455], ["Nb", 0.0295, 0.1339, 0.6927], ["Nb", 0.7495, 0.7984, 0.9395], ["Ti", 0.0868, 0.0288, 0.8555], ["O", 0.2033, 0.0297, 0.6102], ["Nb", 0.5815, 0.9543, 0.7806], ["O", 0.332, 0.9437, 0.6584], ["O", 0.3357, 0.4663, 0.6365], ["O", 0.4112, 0.9978, 0.9626], ["O", 0.5568, 0.2735, 0.7518], ["O", 0.5273, 0.7825, 0.8886], ["O", 0.2359, 0.5799, 0.9454], ["O", 0.8451, 0.4711, 0.5278], ["O", 0.9357, 0.1351, 0.7364], ["O", 0.9705, 0.9829, 0.5815], ["O", 0.7273, 0.8841, 0.8879], ["O", 0.318, 0.1692, 0.7547], ["O", 0.9043, 0.7981, 0.9105], ["O", 0.2896, 0.9513, 0.5423], ["Ti", 0.7487, 0.6781, 0.6206], ["Ti", 0.8102, 0.407, 0.9235], ["O", 0.102, 0.8285, 0.5677], ["O", 0.5739, 0.1861, 0.8331], ["Ti", 0.9375, 0.8108, 0.5715], ["O", 0.2019, 0.7409, 0.6763], ["O", 0.3322, 0.8938, 0.7261], ["Nb", 0.6357, 0.2715, 0.7968], ["O", 0.9214, 0.5102, 0.9079], ["O", 0.3505, 0.1958, 0.8343], ["Ti", 0.4181, 0.6981, 0.9129], ["O", 0.8495, 0.304, 0.5946], ["O", 0.0907, 0.1727, 0.8813], ["O", 0.628, 0.9027, 0.9531], ["O", 0.9928, 0.1934, 0.9536], ["O", 0.4147, 0.4879, 0.5071], ["O", 0.0547, 0.2706, 0.5051], ["O", 0.6009, 0.9699, 0.5435], ["O", 0.7644, 0.072, 0.5912], ["Ti", 0.332, 0.0971, 0.6313], ["O", 0.1916, 0.8651, 0.4689], ["Ti", 0.3118, 0.0949, 0.7996], ["O", 0.2049, 0.1457, 0.9629], ["O", 0.8967, 0.4739, 0.4472], ["O", 0.2121, 0.4122, 0.4648], ["O", 0.7298, 0.4531, 0.8769], ["O", 0.963, 0.647, 0.5661], ["O", 0.7988, 0.2603, 0.7958], ["O", 0.554, 0.5847, 0.4333], ["Ti", 0.7597, 0.0275, 0.5425], ["O", 0.0148, 0.6302, 0.9682], ["O", 0.8831, 0.1452, 0.539], ["Nb", 0.864, 0.906, 0.8535], ["O", 0.1173, 0.3861, 0.9309], ["O", 0.4153, 0.4327, 0.9697], ["O", 0.4881, 0.5545, 0.8995], ["Nb", 0.1303, 0.9832, 0.5667], ["O", 0.5811, 0.4123, 0.8148], ["O", 0.4374, 0.7356, 0.9605], ["O", 0.7041, 0.0732, 0.7733], ["O", 0.8228, 0.2688, 0.9044], ["O", 0.7221, 0.9048, 0.8188], ["O", 0.9761, 0.7838, 0.5006], ["Ti", 0.1062, 0.7318, 0.4799], ["Nb", 0.2701, 0.0047, 0.4877], ["O", 0.8595, 0.8466, 0.9776], ["O", 0.8754, 0.8719, 0.4312], ["Nb", 0.5918, 0.4919, 0.8616], ["O", 0.522, 0.0669, 0.7353], ["O", 0.7911, 0.6767, 0.466], ["O", 0.5344, 0.8233, 0.8128], ["Nb", 0.8291, 0.8478, 0.4844], ["Ti", 0.5196, 0.3843, 0.9398], ["O", 0.4321, 0.0842, 0.5939], ["O", 0.7469, 0.6632, 0.9093], ["O", 0.6251, 0.6284, 0.8368], ["Ti", 0.8813, 0.1362, 0.923], ["O", 0.6043, 0.0938, 0.9995], ["O", 0.8098, 0.8621, 0.5416], ["Nb", 0.9049, 0.154, 0.5949], ["Ti", 0.8782, 0.45, 0.5795], ["O", 0.1105, 0.9972, 0.6938], ["O", 0.8018, 0.5319, 0.6126], ["O", 0.2747, 0.24, 0.633], ["O", 0.0674, 0.6563, 0.8898], ["O", 0.636, 0.5612, 0.504], ["O", 0.2048, 0.4544, 0.5435], ["O", 0.8528, 0.2244, 0.4619], ["Nb", 0.6358, 0.7846, 0.8494], ["O", 0.5668, 0.8684, 0.7389], ["O", 0.5166, 0.091, 0.8991], ["Ti", 0.4489, 0.972, 0.5593], ["Nb", 0.1444, 0.2956, 0.5482], ["O", 0.2657, 0.1371, 0.4614], ["O", 0.2677, 0.2199, 0.5413], ["O", 0.6294, 0.709, 0.591], ["Ti", 0.1006, 0.5771, 0.5675], ["O", 0.6822, 0.1201, 0.5061], ["O", 0.6784, 0.3934, 0.4634], ["O", 0.1188, 0.0409, 0.5149], ["Nb", 0.5488, 0.048, 0.9496], ["O", 0.0283, 0.8695, 0.8534], ["O", 0.1482, 0.6349, 0.5187], ["Ti", 0.4355, 0.2068, 0.7254], ["O", 0.3754, 0.3369, 0.7032], ["Nb", 0.7888, 0.516, 0.4822], ["O", 0.6663, 0.4412, 0.949], ["Nb", 0.4603, 0.9578, 0.7005], ["O", 0.1681, 0.0481, 0.8128], ["Ti", 0.1447, 0.8181, 0.8969], ["O", 0.2844, 0.7523, 0.8934], ["O", 0.918, 0.0273, 0.8869], ["O", 0.6714, 0.8864, 0.4765], ["O", 0.1794, 0.625, 0.6069], ["O", 0.0653, 0.648, 0.4404], ["Ti", 0.891, 0.6643, 0.8865], ["O", 0.9107, 0.0257, 0.8154], ["O", 0.7711, 0.0753, 0.9495], ["Nb", 0.1702, 0.2335, 0.9221], ["O", 0.2835, 0.6525, 0.4638], ["Nb", 0.5245, 0.7638, 0.6294], ["O", 0.1879, 0.9677, 0.8862], ["O", 0.8686, 0.3893, 0.9739], ["O", 0.1238, 0.2545, 0.6901], ["O", 0.5216, 0.2357, 0.9574], ["Nb", 0.2645, 0.3666, 0.6677], ["O", 0.4392, 0.0075, 0.7989], ["O", 0.4309, 0.3936, 0.4349], ["O", 0.3787, 0.9303, 0.438], ["Nb", 0.2633, 0.5234, 0.4948], ["O", 0.8674, 0.9999, 0.492], ["O", 0.6759, 0.6912, 0.9773], ["O", 0.0632, 0.1912, 0.5808], ["O", 0.864, 0.7865, 0.6141], ["Nb", 0.0888, 0.5523, 0.9306], ["O", 0.586, 0.0924, 0.4386], ["O", 0.0281, 0.0731, 0.446], ["Nb", 0.5394, 0.4831, 0.4726], ["Ti", 0.4487, 0.2076, 0.8736], ["O", 0.9414, 0.1363, 0.649], ["O", 0.1785, 0.5004, 0.6801], ["Ti", 0.5873, 0.0188, 0.4879], ["O", 0.5472, 0.8957, 0.6619], ["O", 0.836, 0.7357, 0.8441], ["Ti", 0.2543, 0.6081, 0.6504], ["O", 0.4338, 0.0235, 0.5025], ["O", 0.3178, 0.2456, 0.9039], ["O", 0.1122, 0.8349, 0.9452], ["Ti", 0.8479, 0.1192, 0.7799], ["Nb", 0.9606, 0.1465, 0.4869], ["O", 0.5171, 0.3449, 0.8867], ["Ti", 0.2247, 0.8838, 0.6888], ["O", 0.4195, 0.1173, 0.6799]]}, "structure_after_r2scan": {"lattice_angstrom": [[11.782, 0.0, 0.0], [0.0, 11.782, 0.0], [0.0, 0.0, 35.648]], "sites_fractional": [["Ga", 0.984, 0.9762, 0.4062], ["In", 0.288, 0.2786, 0.4249], ["Ga", 0.0054, 0.5273, 0.4134], ["In", 0.2951, 0.769, 0.4208], ["Ga", 0.4813, 0.0055, 0.407], ["In", 0.7195, 0.2116, 0.4238], ["Ga", 0.4958, 0.4894, 0.3931], ["In", 0.7074, 0.7127, 0.4143], ["As", 0.1135, 0.3696, 0.38], ["As", 0.3752, 0.143, 0.3709], ["As", 0.1266, 0.8606, 0.3741], ["As", 0.3726, 0.6311, 0.3672], ["As", 0.6305, 0.354, 0.3693], ["As", 0.8697, 0.1205, 0.3728], ["As", 0.6024, 0.8655, 0.3727], ["As", 0.8771, 0.6341, 0.3717], ["Ga", 0.9963, 0.249, 0.3336], ["In", 0.2454, 0.9993, 0.3319], ["Ga", 0.0022, 0.7523, 0.3307], ["In", 0.2353, 0.4891, 0.3316], ["Ga", 0.5006, 0.248, 0.3287], ["In", 0.7435, 0.9926, 0.3311], ["Ga", 0.4965, 0.7476, 0.3281], ["In", 0.7547, 0.499, 0.3303], ["As", 0.1151, 0.125, 0.2892], ["As", 0.385, 0.375, 0.2892], ["As", 0.1151, 0.625, 0.2892], ["As", 0.385, 0.875, 0.2892], ["As", 0.6151, 0.125, 0.2892], ["As", 0.885, 0.375, 0.2892], ["As", 0.6151, 0.625, 0.2892], ["As", 0.885, 0.875, 0.2892], ["Ga", 0.0, 0.0, 0.2479], ["In", 0.25, 0.25, 0.2479], ["Ga", 0.0, 0.5, 0.2479], ["In", 0.25, 0.75, 0.2479], ["Ga", 0.5, 0.0, 0.2479], ["In", 0.75, 0.25, 0.2479], ["Ga", 0.5, 0.5, 0.2479], ["In", 0.75, 0.75, 0.2479], ["As", 0.1151, 0.375, 0.2066], ["As", 0.385, 0.125, 0.2066], ["As", 0.1151, 0.875, 0.2066], ["As", 0.385, 0.625, 0.2066], ["As", 0.6151, 0.375, 0.2066], ["As", 0.885, 0.125, 0.2066], ["As", 0.6151, 0.875, 0.2066], ["As", 0.885, 0.625, 0.2066], ["Ga", 0.0, 0.25, 0.1652], ["In", 0.25, 0.0, 0.1652], ["Ga", 0.0, 0.75, 0.1652], ["In", 0.25, 0.5, 0.1652], ["Ga", 0.5, 0.25, 0.1652], ["In", 0.75, 0.0, 0.1652], ["Ga", 0.5, 0.75, 0.1652], ["In", 0.75, 0.5, 0.1652], ["As", 0.1151, 0.125, 0.1239], ["As", 0.385, 0.375, 0.1239], ["As", 0.1151, 0.625, 0.1239], ["As", 0.385, 0.875, 0.1239], ["As", 0.6151, 0.125, 0.1239], ["As", 0.885, 0.375, 0.1239], ["As", 0.6151, 0.625, 0.1239], ["As", 0.885, 0.875, 0.1239], ["Ga", 0.0042, 0.0002, 0.0821], ["In", 0.2412, 0.2587, 0.0816], ["Ga", 0.9983, 0.5037, 0.0802], ["In", 0.249, 0.7521, 0.0814], ["Ga", 0.5011, 0.999, 0.0837], ["In", 0.7507, 0.2503, 0.0832], ["Ga", 0.5, 0.4977, 0.0842], ["In", 0.753, 0.7453, 0.0826], ["As", 0.1193, 0.3873, 0.0347], ["As", 0.3852, 0.1292, 0.046], ["As", 0.1152, 0.8772, 0.0363], ["As", 0.3997, 0.6308, 0.0433], ["As", 0.6177, 0.379, 0.042], ["As", 0.8938, 0.1336, 0.0422], ["As", 0.6208, 0.8775, 0.0431], ["As", 0.8908, 0.6336, 0.0395], ["Ga", 0.9703, 0.2803, 0.9981], ["In", 0.2595, 0.0104, 0.0008], ["Ga", 0.0044, 0.7646, 0.9878], ["In", 0.2837, 0.5065, 0.9976], ["Ga", 0.5251, 0.2263, 0.0067], ["In", 0.7675, 0.9978, 0.0032], ["Ga", 0.5342, 0.7374, 0.0003], ["In", 0.7424, 0.516, 0.0003], ["O", 0.4686, 0.837, 0.5881], ["O", 0.0474, 0.4147, 0.5807], ["O", 0.6772, 0.6977, 0.6559], ["O", 0.4217, 0.6587, 0.6429], ["Nb", 0.0335, 0.1053, 0.6913], ["Nb", 0.748, 0.7888, 0.9391], ["Ti", 0.0832, 0.0127, 0.8606], ["O", 0.2145, 0.0114, 0.6082], ["Nb", 0.5701, 0.9348, 0.7812], ["O", 0.3356, 0.9212, 0.6569], ["O", 0.3562, 0.4451, 0.6397], ["O", 0.4054, 0.982, 0.9664], ["O", 0.545, 0.2478, 0.7553], ["O", 0.5151, 0.7603, 0.8919], ["O", 0.2507, 0.5697, 0.9416], ["O", 0.8451, 0.4533, 0.5304], ["O", 0.9326, 0.1052, 0.7333], ["O", 0.9783, 0.9655, 0.5768], ["O", 0.721, 0.8619, 0.8852], ["O", 0.3072, 0.1444, 0.7542], ["O", 0.9014, 0.7907, 0.9092], ["O", 0.3021, 0.9409, 0.54], ["Ti", 0.7637, 0.6632, 0.617], ["Ti", 0.8133, 0.3961, 0.9257], ["O", 0.1139, 0.8191, 0.5622], ["O", 0.5792, 0.1639, 0.8356], ["Ti", 0.9508, 0.797, 0.5644], ["O", 0.2119, 0.7118, 0.6741], ["O", 0.3324, 0.8647, 0.724], ["Nb", 0.6397, 0.2394, 0.7974], ["O", 0.9288, 0.4977, 0.91], ["O", 0.3562, 0.1978, 0.8315], ["Ti", 0.4039, 0.6732, 0.9166], ["O", 0.8616, 0.2861, 0.5963], ["O", 0.07, 0.1568, 0.8888], ["O", 0.6311, 0.9035, 0.9506], ["O", 0.0029, 0.1946, 0.9557], ["O", 0.4299, 0.468, 0.5076], ["O", 0.0663, 0.2547, 0.5039], ["O", 0.6106, 0.9562, 0.5401], ["O", 0.7748, 0.0529, 0.5888], ["Ti", 0.3396, 0.078, 0.63], ["O", 0.202, 0.847, 0.4689], ["Ti", 0.3068, 0.0871, 0.8016], ["O", 0.2143, 0.1451, 0.967], ["O", 0.909, 0.4711, 0.4508], ["O", 0.2218, 0.3996, 0.4629], ["O", 0.7329, 0.4451, 0.8785], ["O", 0.9826, 0.6278, 0.563], ["O", 0.8044, 0.2276, 0.7957], ["O", 0.5794, 0.5825, 0.4293], ["Ti", 0.7734, 0.013, 0.5385], ["O", 0.0339, 0.6074, 0.9723], ["O", 0.8905, 0.1374, 0.5376], ["Nb", 0.8597, 0.8823, 0.852], ["O", 0.1265, 0.3775, 0.9332], ["O", 0.424, 0.4285, 0.9734], ["O", 0.4887, 0.5299, 0.9023], ["Nb", 0.1398, 0.9759, 0.5632], ["O", 0.6019, 0.3872, 0.8157], ["O", 0.43, 0.7234, 0.9619], ["O", 0.693, 0.0568, 0.773], ["O", 0.8265, 0.2574, 0.9074], ["O", 0.702, 0.8796, 0.8175], ["O", 0.9808, 0.768, 0.5026], ["Ti", 0.1126, 0.7225, 0.4815], ["Nb", 0.2845, 0.995, 0.485], ["O", 0.8556, 0.8279, 0.9774], ["O", 0.8949, 0.8647, 0.4314], ["Nb", 0.5952, 0.4721, 0.861], ["O", 0.5128, 0.0417, 0.7363], ["O", 0.7982, 0.6676, 0.4666], ["O", 0.5061, 0.8092, 0.8148], ["Nb", 0.8393, 0.8332, 0.4793], ["Ti", 0.5167, 0.3859, 0.9384], ["O", 0.4443, 0.0681, 0.5937], ["O", 0.7532, 0.6473, 0.9121], ["O", 0.6182, 0.6155, 0.8382], ["Ti", 0.9051, 0.1284, 0.9204], ["O", 0.6125, 0.0966, 0.9933], ["O", 0.8159, 0.8502, 0.5374], ["Nb", 0.9123, 0.134, 0.5929], ["Ti", 0.8917, 0.4303, 0.5806], ["O", 0.1133, 0.9676, 0.6923], ["O", 0.8222, 0.5169, 0.614], ["O", 0.2817, 0.2228, 0.6303], ["O", 0.0675, 0.6477, 0.8917], ["O", 0.6429, 0.5631, 0.5021], ["O", 0.2159, 0.4343, 0.5407], ["O", 0.8585, 0.2165, 0.4607], ["Nb", 0.61, 0.7712, 0.85], ["O", 0.5599, 0.8445, 0.7405], ["O", 0.4984, 0.0709, 0.8983], ["Ti", 0.4597, 0.9597, 0.5575], ["Nb", 0.1553, 0.2769, 0.5469], ["O", 0.2789, 0.1289, 0.4603], ["O", 0.2785, 0.2003, 0.5407], ["O", 0.6393, 0.684, 0.5883], ["Ti", 0.1159, 0.555, 0.5648], ["O", 0.6947, 0.1051, 0.5026], ["O", 0.6839, 0.3871, 0.4652], ["O", 0.1313, 0.0269, 0.5115], ["Nb", 0.5352, 0.0371, 0.9487], ["O", 0.0331, 0.8583, 0.8557], ["O", 0.1676, 0.6193, 0.5166], ["Ti", 0.4288, 0.1836, 0.7268], ["O", 0.3681, 0.3142, 0.7053], ["Nb", 0.7949, 0.5021, 0.4844], ["O", 0.6659, 0.4286, 0.9496], ["Nb", 0.4598, 0.9344, 0.6993], ["O", 0.1663, 0.0427, 0.8186], ["Ti", 0.1405, 0.8073, 0.9007], ["O", 0.2809, 0.7432, 0.8954], ["O", 0.9129, 0.0144, 0.8811], ["O", 0.6813, 0.8741, 0.4706], ["O", 0.2022, 0.6046, 0.6028], ["O", 0.0831, 0.6402, 0.4408], ["Ti", 0.8936, 0.6504, 0.8876], ["O", 0.897, 0.9857, 0.8097], ["O", 0.8132, 0.0543, 0.9493], ["Nb", 0.1668, 0.2223, 0.9259], ["O", 0.3164, 0.632, 0.462], ["Nb", 0.538, 0.7463, 0.6268], ["O", 0.1821, 0.9605, 0.8935], ["O", 0.8663, 0.3831, 0.976], ["O", 0.1298, 0.2238, 0.6894], ["O", 0.5088, 0.2291, 0.9535], ["Nb", 0.269, 0.3434, 0.6662], ["O", 0.4311, 0.9973, 0.8007], ["O", 0.4411, 0.3998, 0.4337], ["O", 0.3805, 0.9226, 0.4377], ["Nb", 0.28, 0.5084, 0.4925], ["O", 0.88, 0.9898, 0.4915], ["O", 0.668, 0.6846, 0.977], ["O", 0.0745, 0.164, 0.5777], ["O", 0.8755, 0.7696, 0.6071], ["Nb", 0.0958, 0.5409, 0.9311], ["O", 0.5893, 0.0837, 0.437], ["O", 0.0392, 0.0693, 0.4434], ["Nb", 0.5483, 0.4804, 0.4715], ["Ti", 0.4419, 0.1971, 0.8741], ["O", 0.9521, 0.1095, 0.6465], ["O", 0.1766, 0.4744, 0.6725], ["Ti", 0.5971, 0.0049, 0.4853], ["O", 0.5527, 0.8765, 0.6621], ["O", 0.8545, 0.7171, 0.843], ["Ti", 0.268, 0.5837, 0.6474], ["O", 0.4454, 0.0168, 0.501], ["O", 0.3082, 0.231, 0.9018], ["O", 0.1033, 0.813, 0.9487], ["Ti", 0.8431, 0.0893, 0.7765], ["Nb", 0.9671, 0.1356, 0.4845], ["O", 0.5185, 0.3298, 0.8852], ["Ti", 0.2282, 0.8567, 0.6863], ["O", 0.4195, 0.0952, 0.6798]]}, "definitions": "The barrier for holes is the channel's valence edge less the insulator's, and that for electrons is the insulator's conduction edge less the channel's. By our own rule, the glass's valence edge passes over one filled level for every 20 anions, which in oxides usually puts it 0.2 to 0.7 eV under the highest, and with nitrogen can put it further. Its conduction edge passes over up to as many empty levels that are spread over fewer than ten atoms.", "run_times": ["r²SCAN and HSE06 on the channel's crystal in our DFT code (8 atoms): 279 s on 16 vCPUs (AMD EPYC).", "melt, quench and vibrations of the glass with PET-MAD, 6 runs (104 atoms): 1,582 to 1,771 s each on 4 vCPUs (AMD EPYC).", "r²SCAN relaxation of the glass in our DFT code, 6 runs (104 atoms): 267 to 966 s each on 16 vCPUs (AMD EPYC, Intel Xeon).", "levels of the glass in our DFT code, once with HSE06 and twice with dielectric-dependent PBE0, 6 runs (104 atoms): 393 to 732 s each on 16 vCPUs (AMD EPYC, Intel Xeon).", "melt and quench of the insulator on the channel with PET-MAD, 10 runs (243 atoms): 1,373 to 2,457 s each on 16 vCPUs (AMD EPYC).", "r²SCAN relaxation of the stack in our DFT code, 10 runs (243 atoms): 289 to 676 s each on 16 vCPUs (AMD EPYC, Intel Xeon)."]}